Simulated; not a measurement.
{"formula": "MnCr4Te8", "space_group": "R-3m", "property": "electric field gradients and quadrupole couplings", "method": {"name": "r²SCAN+rVV10", "program": "dft", "known_error": "In our tests on 74 crystals, none a known magnet or with a U, 83 quadrupole couplings lay typically 10% from the measured ones, but small ones can be far off, and in four salts with nearly degenerate d orbitals Fe's Mössbauer splittings were mostly 1.6 to 3 times too large."}, "notes": ["The gradients are for atoms at rest. Vzz is the tensor's principal value of largest size. A coupling is the size of eQVzz/h, for the isotope's tabulated quadrupole moment Q (Stone, IAEA, INDC(NDS)-0833, 2021). A site's number counts its element's sites in the structure's order.", "Spin–orbit coupling is left out, which can move the gradients at and beside Te. In our tests it moved some heavy elements' by next to nothing, and Bi's in Bi₂Se₃ by over half.", "The gradients are those of the magnetic state, whose order, uneven filling of the orbitals or slight distortion can give a site a gradient or an asymmetry that the structure's symmetry forbids. Where it makes a site's atoms differ, the largest is given. An NQR line leaves out the hyperfine field of that order, which would split it.", "The remaining notes are on the crystal's structure and ground state.", "r²SCAN+rVV10 can give a metal moments that are too large, or that the real one lacks, and can choose the wrong order."], "caution": "Some of these results are doubtful; see the notes after them.", "structure": {"cell": {"a": 7.777, "c": 19.468}, "sites": [["Mn", "3a", 0, 0, 0], ["Cr", "3b", 0, 0, 0.5], ["Cr", "9d", 0.5, 0, 0.5], ["Te", "6c", 0, 0, 0.2465], ["Te", "18h", 0.1657, 0.8343, 0.0868]], "relaxed_in": "r²SCAN+rVV10", "starting_structure": "a calculated one from the Alexandria database"}, "values": {"sites": {"Mn": {"Vzz_1e21_V_per_m2": 0.51, "asymmetry": 0.0, "Vzz_axis": "along c", "isotope": "55Mn", "quadrupole_coupling_size_MHz": 4.11, "highest_NQR_line_MHz": 1.23}, "Cr1": {"Vzz_1e21_V_per_m2": 0.33, "asymmetry": 0.0, "isotope": "53Cr", "quadrupole_coupling_size_MHz": 1.18, "highest_NQR_line_MHz": 0.59}, "Cr2": {"Vzz_1e21_V_per_m2": -0.46, "asymmetry": 0.27, "isotope": "53Cr", "quadrupole_coupling_size_MHz": 1.67, "highest_NQR_line_MHz": 0.843}, "Te1": {"Vzz_1e21_V_per_m2": -7.94, "asymmetry": 0.0}, "Te2": {"Vzz_1e21_V_per_m2": 9.15, "asymmetry": 0.87}}}, "ground_state": {"method": "r²SCAN+rVV10", "program": "dft", "energy_above_hull_meV_per_atom": 24, "magnetic_order": "ferromagnetic"}, "notes_on_the_results": {"notes": ["By Löwdin's projections, Mn's d orbitals hold 5.44 electrons, and dxy + dx²−y² − (dxz + dyz)/2 − dz² is −0.01, with z along the axis of Vzz. These counts move charge from anions to cations, so they compare only between sites with like neighbours, and to about 0.03 electron. A positive imbalance makes Vzz more positive, but uneven p orbitals, which aren't counted, often outweigh it.", "At Cr1, Cr2, Te1 and Te2, a coarser mesh of k-points may change the gradient by up to a quarter, or by 0.04 × 10²¹ V/m² where it is small.", "Where the asymmetry is near 1, Vzz's sign and axis say little."]}, "run_times": {"this_property": ["r²SCAN+rVV10 single point with electric field gradients, 2 runs (13 atoms, spin-polarised): 55 s (320 k-points) and 63 s (8×8×8 k-mesh) on 16 vCPUs (AMD EPYC).", "r²SCAN+rVV10 single point (13 atoms, 320 k-points, spin-polarised): 48 s on 16 vCPUs (AMD EPYC).", "Together these used 44 vCPU-minutes."]}}